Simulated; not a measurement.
{"formula": "LaInO3", "space_group": "Pnma", "property": "surface energy and band edges", "of": {"face": "(0 1 0)", "terminations": ["O, with In at 0.49 Å beneath it as cut", "LaO, with O at 1.57 Å beneath it as cut"]}, "method": {"name": "r²SCAN on a slab", "program": "dft"}, "notes": ["The cut breaks 17.6 La–O (2.40 to 2.96 Å) and 5.9 In–O (2.18 Å) bonds per nm², for the two new faces together.", "The slab's two sides differ, so its energy and stress are their means, and any pair of numbers is in the order of the terminations.", "The slab is bare and stoichiometric. A learned potential (PET-OMat) chose its cut.", "The remaining notes are on the crystal's structure and ground state.", "The gap in r²SCAN is typically 20 to 30% too narrow, by our tests."], "caution": "Some of these results are doubtful; see the notes after them.", "values": {"mean_surface_energy_J_per_m2": null, "ionisation_energy_eV": null, "electron_affinity_eV": null}, "structure": {"cell": {"a": 5.949, "b": 8.252, "c": 5.734}, "sites": [["La", "4c", 0.0533, 0.25, 0.4845], ["In", "4a", 0, 0, 0], ["O", "4c", 0.4552, 0.25, 0.6129], ["O", "8d", 0.1984, 0.5598, 0.6961]], "relaxed_in": "r²SCAN", "starting_structure": "a measured one from the Crystallography Open Database", "slab": {"atoms": 60, "thickness_A": 24.8, "surface_cell": {"a": 5.73, "b": 5.95, "gamma": 90.0}}}, "ground_state": {"method": "r²SCAN", "program": "dft", "energy_above_hull_meV_per_atom": 0, "magnetic_order": "none"}, "notes_on_the_results": {"notes": ["As cut, the slab has an electric field inside, from a polar cut or from charge that passes between its sides, and it wasn't relaxed. Another termination of this face needn't have one. Such a field tilts a slab's levels, and makes its energy depend on its thickness. So its figures are unreliable, and none is given as a value.", "The remaining notes are on the crystal's structure and ground state.", "Only estimates put some other structures of this formula higher, so one may still be lower. They rest partly on a stored DFT result in the DFT code's r²SCAN, and partly on structures that a learned potential relaxed, and DFT didn't."], "on_the_method": {"known_error": "None applies, since it gives no value."}}, "run_times": {"this_property": ["The learned potential PET-OMat, screening and relaxations of candidate slabs, 5 runs (at most 128 atoms): from 65 s (1 face) to 11 min (13 faces) on 16 vCPUs, summing to 16 min.", "r²SCAN relaxation in a fixed cell, 8 runs (6 k-points, cell with vacuum): from 65 s (40 atoms, 5 steps) to 19 min (100 atoms, 7 steps) on 16 vCPUs, summing to 44 min.", "r²SCAN single point, 11 runs: from 7 s (20 atoms, 60 k-points) to 65 s (40 atoms, 12 k-points, cell with vacuum) on 4 vCPUs (AMD EPYC), summing to 6.0 min.", "r²SCAN single point, 11 runs: from 37 s (20 atoms, 800 k-points) to 6.5 min (60 atoms, 100 k-points, cell with vacuum) on 16 vCPUs, summing to 25 min.", "r²SCAN single point (120 atoms, 50 k-points, cell with vacuum): 24 min on 32 vCPUs (Intel Xeon).", "r²SCAN single point with band energies, 4 runs (cell with vacuum): from 2.1 min (60 atoms, 12 k-points, bands at 22 k-points) to 20 min (100 atoms, 8 k-points, bands at 18 k-points) on 16 vCPUs, summing to 30 min.", "r²SCAN single point with band energies (20 atoms, 24 k-points, bands at 1 k-point): 6 s on 4 vCPUs (AMD EPYC).", "HSE06 single point with band energies (20 atoms, 24 k-points, bands at 2 k-points): 1.9 min on 16 vCPUs (AMD EPYC).", "HSE06 single point, 4 runs (6 k-points, cell with vacuum): from 11 min (40 atoms) to 2.9 h (60 atoms) on 16 vCPUs, summing to 3.4 h.", "Together these used 99 vCPU-hours.", "These runs were for 6 cuts of its faces together."]}}